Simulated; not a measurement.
{"molecule": "Rh(CO)(CNMe)", "what": "How carbonyl(methyl isocyanide)rhodium ionises, takes up an electron and breaks into ions, in the gas", "formula": "C3H3NORh", "ligands": {"CO": "carbonyl", "CNMe": "methyl isocyanide"}, "about": "Each species is calculated as one molecule in vacuum, in its lowest form found. Molecules are chosen to fill series, and some have never been made.", "series": ["The ions of M(CO)(CNMe), in the gas", "The ions of Rh(CO)L (L neutral), in the gas", "Ions by the loss of CO from M(CO)(CNMe), in the gas", "Ions by the loss of CO from Rh(CO)L (L neutral), in the gas", "Ions by the loss of CNMe from M(CO)(CNMe), in the gas", "Ions by the loss of L from Rh(CO)L (L neutral), in the gas"], "method": {"program": "PySCF 2.15.1, with density fitting. Our own code converges most of its orbitals, by direct minimisation, moves the atoms, and does some of its sums in a faster order.", "structures": "Relaxed in ωB97X-D3(BJ) and def2-TZVP (def2-SVP on C and H past 12 atoms), with core potentials beyond Kr, and with diffuse s and p functions for an anion. Differences of its forces gave the harmonic vibrations. Hirshfeld's charges and spins rest on spherical, spin-restricted Hartree–Fock atoms in their ground configurations, with fractional fillings.", "search": "A neutral's shapes, conformers and spins were searched with the learned potential OrbMol-v2, and then with DFT. Each ion was relaxed in its likely spins, first in def2-SVP, from the neutral's structure, from forms that the potential proposed and, with up to 8 atoms, from stretched and bent ones. It's the lowest form that any start reached, even if its bonds changed. Other isomers weren't searched for, and may lie lower.", "energies": "Differences of single points on those structures, with all electrons and scalar relativity (X2C), in x2c-TZVPPall with diffuse s, p and d functions (on H, x2c-TZVPall with a diffuse s). Each electronic state is the lowest found in ωB97X-D3(BJ), and the other methods start from it. Open shells are unrestricted, and so is a singlet where that was found to lower it. The main method is ωB97M-V, whose VV10 term is added after convergence, and B2GP-PLYP is a double hybrid. Each species has the spin that is lowest in ωB97M-V, unless all three other functionals put another lower. PBE0, and r²SCAN more so, tend to spread a hole or an extra electron too widely, which makes such ions too stable. An anion counts only if it holds its electron, in ωB97M-V and at its own structure, since the energy of one that doesn't depends on the basis.", "CCSD(T)": "On BHandHLYP's determinant of the same state, in x2c-QZVPPall with diffuse s to f functions (on H, x2c-TZVPPall with diffuse s and p). The empty orbitals are cut to the natural ones with fillings over about 10⁻⁴, and MP2 adds the rest. The valence is correlated, with the outer core of groups 1 to 12 and the filled d shell of groups 13 and 14. It isn't extrapolated to a complete basis.", "shared_terms": "Every method's value includes the same spin–orbit shift, from two-component X2C with Boettger's screening, in a split-valence basis, with 30% exact and 70% non-collinear Slater exchange, whose spin part is scaled where a transition metal's spin would otherwise change. In tests that scaling itself lowered a state by up to 0.14 eV (2% of an ionisation energy), and which states had it isn't recorded. The shift can also miss much of a degenerate level's lowering, which matters most in small radicals of heavy metals. Adiabatic values and thresholds are for 0 K, with the same unscaled zero-point energies. Vertical ones have none. An affinity is positive where the anion lies below the neutral.", "neutrals_whose_search_was_refined_in_PBE0-D3(BJ)_in_dft": ["CO", "CNMe"]}, "checks_against_measurements": ["On 24 measured vertical ionisation energies of transition metals' compounds (d⁰ and d¹⁰ halides and oxides, metallocenes and two carbonyls), ωB97M-V is off by a mean of 0.22 eV (2.3%), which passes the limit of 5% that was set beforehand, as do its trends. It had no case like this one, so this counts as unchecked.", "On 23 measured adiabatic ionisation energies of transition metals' compounds (small oxides, carbonyls, Cp compounds and three monofluorides), ωB97M-V is off by a mean of 0.22 eV (2.9%), which passes the limit of 5% that was set beforehand, as do its trends. It had no case like this one, so this counts as unchecked.", "On 36 measured adiabatic electron affinities of transition metals' compounds (mostly oxides and carbonyls, with only two halides), ωB97M-V is off by a mean of 0.20 eV (9.8%), which passes the limit of 12% that was set beforehand, as do its trends. It had no case like this one, so this counts as unchecked.", "On 14 measured vertical detachment energies (two thirds of them of metal halides' closed-shell anions), ωB97M-V is off by a mean of 0.13 eV (2.7%), but that is too few to judge. It gave no value for 1 more. Its mean signed error is -2.0%, and its largest is 0.22 eV. Its differences between related molecules are 17% off, and 5 of the 5 that are clearly not zero have the right sign. The other methods' mean errors are PBE0-D3(BJ) 11.1% on 14, r²SCAN-D4 15.0% on 14, B2GP-PLYP-D3(BJ) 5.4% on 14, CCSD(T) 1.2% on 14.", "On 16 measured thresholds of dissociative ionisation (of halomethanes, three hydrides and three carbonyls), ωB97M-V is off by a mean of 0.25 eV (2.1%), which passes the limit of 3% that was set beforehand, as do its trends. It had no case like this one, so this counts as unchecked.", "Vertical affinities and the other thresholds have no check of their own."], "check_of_the_search": "120 of these molecules, of up to 25 atoms, were drawn at random and calculated again from other starts, with twice the search. Of 63 main-group ones, 59 kept their ionisation energies and adiabatic affinity within 0.05 eV (about 0.5% of an ionisation energy), and in 1 a value changed by over 0.2 eV or only one search found the ion. Of 57 with a transition metal, 54 kept their ionisation energies and adiabatic affinity within 0.05 eV (about 0.5% of an ionisation energy), and in none a value changed by over 0.2 eV or only one search found the ion.", "check_in_a_second_code": "Psi4 1.11 repeated ωB97M-V's single points for 56 small molecules drawn at random, from its own first guess and with no search for the electronic state. Of 99 adiabatic ionisation energies and affinities, 88 agree within 0.02 eV (about 0.2% of an ionisation energy, or 1% of an affinity), and 9 differ by over 0.1 eV. In 8 of those Psi4's total energies are the higher, as they would be if it stopped in a higher state. The median difference is 0.3 meV. ", "doubts": ["Some of these results are doubtful; see the notes after them."], "ionisation": {"vertical_ionisation_energy": {"eV": {"ωB97M-V": 6.83, "PBE0-D3(BJ)": 6.82, "r²SCAN-D4": 6.92, "B2GP-PLYP-D3(BJ)": 7.05, "CCSD(T)": 6.93}, "agreement": "They agree on its sign, and span 0.23 eV (3% of ωB97M-V's).", "of_which_eV": {"spin–orbit": 0.01}}, "adiabatic_ionisation_energy": {"eV": {"ωB97M-V": 6.85, "PBE0-D3(BJ)": 6.83, "r²SCAN-D4": 6.86, "B2GP-PLYP-D3(BJ)": 7.0, "CCSD(T)": 6.87}, "agreement": "They agree on its sign, and span 0.17 eV (2% of ωB97M-V's).", "of_which_eV": {"zero-point": 0.04, "spin–orbit": 0.08}}, "the_ion's_relaxation_from_the_neutral's_structure_in_ωB97M-V_eV": -0.1, "the_orbital_that_is_emptied_in_ωB97M-V": {"percent_on": {"Rh 4d": 56, "Rh 5s": 37, "C 2p": 4}, "rms_radius_Å": 1.5, "without_that_electron_it_is_a": "triplet"}}, "attachment": {"vertical_electron_affinity": {"eV": {"ωB97M-V": 0.4, "PBE0-D3(BJ)": 0.69, "r²SCAN-D4": 0.91, "B2GP-PLYP-D3(BJ)": 1.09, "CCSD(T)": 0.84}, "agreement": "They agree on its sign, and span 0.69 eV (172% of ωB97M-V's).", "of_which_eV": {"spin–orbit": -0.08}}, "adiabatic_electron_affinity": {"eV": {"ωB97M-V": 1.02, "PBE0-D3(BJ)": 1.42, "r²SCAN-D4": 1.81, "B2GP-PLYP-D3(BJ)": 1.88, "CCSD(T)": 1.59}, "agreement": "They agree on its sign, and span 0.86 eV (84% of ωB97M-V's).", "of_which_eV": {"zero-point": 0.02, "spin–orbit": -0.08}}, "anion's_vertical_detachment_energy": {"eV": {"ωB97M-V": 2.03, "PBE0-D3(BJ)": 2.14, "r²SCAN-D4": 2.31, "B2GP-PLYP-D3(BJ)": 2.69, "CCSD(T)": 2.42}, "agreement": "They agree on its sign, and span 0.66 eV (33% of ωB97M-V's).", "of_which_eV": {"spin–orbit": -0.02}}, "the_ion's_relaxation_from_the_neutral's_structure_in_ωB97M-V_eV": -0.6, "the_extra_electron's_orbital_in_the_relaxed_anion_in_ωB97M-V": {"percent_on": {"Rh 4d": 71, "Rh 5s": 24}, "rms_radius_Å": 1.4, "without_that_electron_it_is_a": "doublet"}}, "breaking": {"a_threshold_is": "The least energy that an electron has to bring, for two parts at rest in their lowest forms. An ion can appear later than that, since no barrier or rate of breaking is calculated, and attachment happens only at the molecule's resonances, which aren't calculated either. A negative threshold means that the step gives out energy. To break a bond into neutrals or an ion pair, an electron usually has to excite the molecule first, which can take several eV more than the energy given. Only the breaks that are listed were calculated, and another, such as one within a ligand or the loss of H2 or HX, may need less.", "breaks": [{"parts": [{"species": "Rh(CNMe)", "name": "(methyl isocyanide)rhodium", "spins": {"Rh(CNMe)": "doublet", "Rh(CNMe)⁺": "triplet", "Rh(CNMe)⁻": "singlet"}, "in_ωB97M-V_eV": {"adiabatic ionisation energy": 6.42, "adiabatic electron affinity": 0.39}}, {"species": "CO", "name": "carbon monoxide", "spins": {"CO": "singlet", "CO⁺": "doublet"}, "in_ωB97M-V_eV": {"adiabatic ionisation energy": 14.21}, "notes": ["No form of CO⁻ was found that holds its electron and lies less than 1 eV above CO, in ωB97X-D3(BJ) and without zero-point energy."]}], "thresholds": [{"bond dissociation energy at 0 K": "Rh(CO)(CNMe) → Rh(CNMe) + CO", "eV": {"ωB97M-V": 1.69, "PBE0-D3(BJ)": 1.92, "r²SCAN-D4": 2.06, "B2GP-PLYP-D3(BJ)": 1.95, "CCSD(T)": 1.84}, "agreement": "They agree on its sign, and span 0.37 eV (22% of ωB97M-V's).", "of_which_eV": {"zero-point": -0.08, "spin–orbit": 0.01}}, {"dissociative ionisation": "e⁻ + Rh(CO)(CNMe) → Rh(CNMe)⁺ + CO + 2 e⁻", "eV": {"ωB97M-V": 8.11, "PBE0-D3(BJ)": 8.43, "r²SCAN-D4": 8.73, "B2GP-PLYP-D3(BJ)": 8.63, "CCSD(T)": 8.44}, "agreement": "They agree on its sign, and span 0.62 eV (8% of ωB97M-V's).", "of_which_eV": {"zero-point": -0.06, "spin–orbit": 0.01}, "dissociation_energy_of_Rh(CO)(CNMe)⁺_into_these_in_ωB97M-V_eV": 1.26}, {"dissociative ionisation": "e⁻ + Rh(CO)(CNMe) → Rh(CNMe) + CO⁺ + 2 e⁻", "eV": {"ωB97M-V": 15.91, "PBE0-D3(BJ)": 15.9, "r²SCAN-D4": 15.9, "B2GP-PLYP-D3(BJ)": 15.98, "CCSD(T)": 15.84}, "agreement": "They agree on its sign, and span 0.14 eV (1% of ωB97M-V's).", "of_which_eV": {"zero-point": -0.07, "spin–orbit": 0.01}, "dissociation_energy_of_Rh(CO)(CNMe)⁺_into_these_in_ωB97M-V_eV": 9.06}, {"dissociative attachment": "e⁻ + Rh(CO)(CNMe) → Rh(CNMe)⁻ + CO", "eV": {"ωB97M-V": 1.31, "PBE0-D3(BJ)": 1.2, "r²SCAN-D4": 1.04, "B2GP-PLYP-D3(BJ)": 0.77, "CCSD(T)": 0.77}, "agreement": "They agree on its sign, and span 0.54 eV (41% of ωB97M-V's).", "of_which_eV": {"zero-point": -0.1, "spin–orbit": 0.09}, "dissociation_energy_of_Rh(CO)(CNMe)⁻_into_these_in_ωB97M-V_eV": 2.33}, {"ion pair": "e⁻ + Rh(CO)(CNMe) → Rh(CNMe)⁻ + CO⁺ + e⁻", "eV": {"ωB97M-V": 15.52, "PBE0-D3(BJ)": 15.18, "r²SCAN-D4": 14.87, "B2GP-PLYP-D3(BJ)": 14.79, "CCSD(T)": 14.76}, "agreement": "They agree on its sign, and span 0.76 eV (5% of ωB97M-V's).", "of_which_eV": {"zero-point": -0.09, "spin–orbit": 0.09}}]}, {"parts": [{"species": "Rh(CO)", "name": "carbonylrhodium", "spins": {"Rh(CO)": "doublet", "Rh(CO)⁺": "triplet", "Rh(CO)⁻": "singlet"}, "in_ωB97M-V_eV": {"adiabatic ionisation energy": 7.68, "adiabatic electron affinity": 0.85}}, {"species": "CNMe", "name": "methyl isocyanide", "spins": {"CNMe": "singlet", "CNMe⁺": "doublet", "CNMe⁻": "doublet"}, "in_ωB97M-V_eV": {"adiabatic ionisation energy": 11.43, "adiabatic electron affinity, to CNMe⁻ (as loosely held pieces)": -0.23}, "notes": ["CNMe⁻ has 1 stretched or broken N–C bond (3.40 Å). Without the long bond, its pieces are CN (Hirshfeld charge -0.92) and CH3 (Hirshfeld charge -0.08).", "In the search's def2-SVP, the lowest form with the neutral's bonds is a doublet 0.9 eV higher, which may not be a minimum."]}], "thresholds": [{"bond dissociation energy at 0 K": "Rh(CO)(CNMe) → Rh(CO) + CNMe", "eV": {"ωB97M-V": 1.66, "PBE0-D3(BJ)": 1.87, "r²SCAN-D4": 1.98, "B2GP-PLYP-D3(BJ)": 1.92, "CCSD(T)": 1.85}, "agreement": "They agree on its sign, and span 0.32 eV (19% of ωB97M-V's).", "of_which_eV": {"zero-point": -0.06, "spin–orbit": 0.0}}, {"dissociative ionisation": "e⁻ + Rh(CO)(CNMe) → Rh(CO)⁺ + CNMe + 2 e⁻", "eV": {"ωB97M-V": 9.34, "PBE0-D3(BJ)": 9.67, "r²SCAN-D4": 9.92, "B2GP-PLYP-D3(BJ)": 9.89, "CCSD(T)": 9.71}, "agreement": "They agree on its sign, and span 0.58 eV (6% of ωB97M-V's).", "of_which_eV": {"zero-point": -0.06, "spin–orbit": 0.02}, "dissociation_energy_of_Rh(CO)(CNMe)⁺_into_these_in_ωB97M-V_eV": 2.49}, {"dissociative ionisation": "e⁻ + Rh(CO)(CNMe) → Rh(CO) + CNMe⁺ + 2 e⁻", "eV": {"ωB97M-V": 13.09, "PBE0-D3(BJ)": 13.05, "r²SCAN-D4": 13.04, "B2GP-PLYP-D3(BJ)": 13.19, "CCSD(T)": 13.11}, "agreement": "They agree on its sign, and span 0.15 eV (1% of ωB97M-V's).", "of_which_eV": {"zero-point": -0.05, "spin–orbit": 0.0}, "dissociation_energy_of_Rh(CO)(CNMe)⁺_into_these_in_ωB97M-V_eV": 6.25}, {"dissociative attachment": "e⁻ + Rh(CO)(CNMe) → Rh(CO)⁻ + CNMe", "eV": {"ωB97M-V": 0.81, "PBE0-D3(BJ)": 0.7, "r²SCAN-D4": 0.57, "B2GP-PLYP-D3(BJ)": 0.34, "CCSD(T)": 0.39}, "agreement": "They agree on its sign, and span 0.47 eV (58% of ωB97M-V's).", "of_which_eV": {"zero-point": -0.05, "spin–orbit": 0.09}, "dissociation_energy_of_Rh(CO)(CNMe)⁻_into_these_in_ωB97M-V_eV": 1.82}, {"dissociative attachment": "e⁻ + Rh(CO)(CNMe) → Rh(CO) + CNMe⁻ (as loosely held pieces)", "eV": {"ωB97M-V": 1.89, "PBE0-D3(BJ)": 2.19, "r²SCAN-D4": 2.07, "B2GP-PLYP-D3(BJ)": 2.09, "CCSD(T)": 2.01}, "agreement": "They agree on its sign, and span 0.30 eV (16% of ωB97M-V's).", "of_which_eV": {"zero-point": -0.31, "spin–orbit": 0.0}, "dissociation_energy_of_Rh(CO)(CNMe)⁻_into_these_in_ωB97M-V_eV": 2.91}, {"ion pair": "e⁻ + Rh(CO)(CNMe) → Rh(CO)⁺ + CNMe⁻ (as loosely held pieces) + e⁻", "eV": {"ωB97M-V": 9.57, "PBE0-D3(BJ)": 9.98, "r²SCAN-D4": 10.02, "B2GP-PLYP-D3(BJ)": 10.07, "CCSD(T)": 9.87}, "agreement": "They agree on its sign, and span 0.50 eV (5% of ωB97M-V's).", "of_which_eV": {"zero-point": -0.31, "spin–orbit": 0.02}}]}], "notes": ["In ωB97M-V the lowest dissociative ionisation here is e⁻ + Rh(CO)(CNMe) → Rh(CNMe)⁺ + CO + 2 e⁻, at 8.11 eV. It's the lowest in the other methods too.", "In ωB97M-V the lowest dissociative attachment here is e⁻ + Rh(CO)(CNMe) → Rh(CO)⁻ + CNMe, at 0.81 eV. It's the lowest in the other methods too."]}, "structures": [{"species": "Rh(CO)(CNMe)", "spin": "doublet", "⟨S²⟩_in_ωB97M-V": 0.75, "starts_relaxed": {"by the learned potential": 32, "by DFT": 1}, "in_ωB97X-D3(BJ)": {"parts": [{"part": "Rh", "count": 1, "Hirshfeld_charge_e": 0.0, "Hirshfeld_spin": 1.02}, {"part": "CO", "count": 1, "distances_Å": {"Rh–C": 1.899}, "Hirshfeld_charge_e": -0.11, "Hirshfeld_spin": -0.02}, {"part": "CNMe", "count": 1, "distances_Å": {"Rh–C": 2.018}, "Hirshfeld_charge_e": 0.12, "Hirshfeld_spin": 0.0}], "angles_degrees": {"C–Rh–C": [180]}, "zero_point_energy_eV": 1.499, "atoms_Å": "Rh 0.000 0.000 0.000; C -1.600 0.549 0.862; O -2.560 0.879 1.379; C 1.702 -0.585 -0.914; N 2.679 -0.923 -1.438; C 3.880 -1.337 -2.080; H 4.622 -1.598 -1.325; H 4.258 -0.522 -2.698; H 3.673 -2.205 -2.705"}}, {"species": "Rh(CO)(CNMe)⁺", "spin": "singlet", "spins_relaxed": ["singlet", "triplet"], "electronic_energies_of_other_low_spins_over_this_one_eV": {"triplet": {"ωB97M-V": -0.06, "PBE0-D3(BJ)": 0.04, "r²SCAN-D4": 0.16, "B2GP-PLYP-D3(BJ)": 0.1}}, "starts_relaxed": {"by the learned potential": 48, "by DFT": 4}, "in_ωB97X-D3(BJ)": {"parts": [{"part": "Rh", "count": 1, "Hirshfeld_charge_e": 0.54}, {"part": "CO", "count": 1, "distances_Å": {"Rh–C": 1.833}, "Hirshfeld_charge_e": 0.12}, {"part": "CNMe", "count": 1, "distances_Å": {"Rh–C": 1.89}, "Hirshfeld_charge_e": 0.34}], "angles_degrees": {"C–Rh–C": [86]}, "zero_point_energy_eV": 1.543, "atoms_Å": "Rh 0.000 0.000 0.000; C 0.144 -1.307 -1.276; O 0.241 -2.110 -2.062; C 1.859 0.251 -0.224; N 2.989 0.421 -0.343; C 4.400 0.638 -0.487; H 4.926 -0.234 -0.100; H 4.672 1.527 0.081; H 4.623 0.781 -1.543"}}, {"species": "Rh(CO)(CNMe)⁻", "spin": "singlet", "spins_relaxed": ["singlet", "triplet"], "starts_relaxed": {"by the learned potential": 26, "by DFT": 3}, "in_ωB97X-D3(BJ)": {"parts": [{"part": "Rh", "count": 1, "Hirshfeld_charge_e": -0.16}, {"part": "CO", "count": 1, "distances_Å": {"Rh–C": 1.808}, "Hirshfeld_charge_e": -0.41}, {"part": "CNMe", "count": 1, "distances_Å": {"Rh–C": 1.837}, "Hirshfeld_charge_e": -0.44}], "angles_degrees": {"C–Rh–C": [119]}, "zero_point_energy_eV": 1.483, "atoms_Å": "Rh 0.000 0.000 0.000; C -0.423 1.535 -0.856; O -0.376 2.561 -1.419; C 1.773 -0.399 0.270; N 2.982 -0.190 0.190; C 3.531 0.997 -0.444; H 4.185 0.706 -1.274; H 4.140 1.555 0.275; H 2.739 1.651 -0.826"}}], "notes_on_the_results": {"doubts": ["ωB97M-V is 0.76 eV from CCSD(T) for e⁻ + Rh(CO)(CNMe) → Rh(CNMe)⁻ + CO⁺ + e⁻ (and over 0.35 eV for the anion's vertical detachment energy, the vertical electron affinity, the adiabatic electron affinity and 3 more thresholds), so the main value is unsure.", "CCSD(T) is unsure, since its triples move it by 0.68 eV for the adiabatic electron affinity.", "The methods disagree on the spin of Rh(CO)(CNMe)⁺: the triplet is lower in ωB97M-V, by up to 0.06 eV. The relaxed Rh(CO)(CNMe)⁺ is taken as the singlet in every method."]}, "run_times": ["search over shapes, conformers and spins, with the learned potential OrbMol-v2, 3 runs (3 to 9 atoms): 13 to 27 s each on 4 vCPUs (AMD EPYC, Intel Xeon).", "ωB97X-D3(BJ) relaxations of a neutral species, with its vibrations, and its single points in four functionals and with spin–orbit coupling, and its ions at that structure, its Hartree–Fock orbitals and its dipole in small fields, in PySCF (9 atoms): 647 s on 8 vCPUs (AMD EPYC).", "CCSD(T) in a quadruple-zeta basis, in PySCF, 12 runs (7 to 9 atoms): 100 to 1,979 s each on 16 vCPUs (AMD EPYC, Intel Xeon).", "search over the ions' shapes, conformers and spins, with the learned potential OrbMol-v2, 4 runs (3 to 9 atoms): 18 to 62 s each on 4 vCPUs (AMD EPYC, Intel Xeon).", "ωB97X-D3(BJ) relaxations of a cation, with its vibrations, and its single points in four functionals and with spin–orbit coupling, in PySCF (9 atoms): 800 s on 8 vCPUs (AMD EPYC).", "ωB97X-D3(BJ) relaxations of an anion, with its vibrations, and its single points in four functionals and with spin–orbit coupling, in PySCF (9 atoms): 683 s on 8 vCPUs (AMD EPYC).", "ωB97X-D3(BJ) relaxations of a neutral species, with its vibrations, and its single points in four functionals and with spin–orbit coupling, and its ions at that structure, its Hartree–Fock orbitals and its dipole in small fields, in PySCF, 4 runs (2 to 7 atoms): 21 to 880 s each on 4 vCPUs (AMD EPYC, Intel Xeon).", "ωB97X-D3(BJ) relaxations of a cation, with its vibrations, and its single points in four functionals and with spin–orbit coupling, in PySCF, 4 runs (2 to 7 atoms): 26 to 617 s each on 4 vCPUs (AMD EPYC).", "ωB97X-D3(BJ) relaxations of an anion, with its vibrations, and its single points in four functionals and with spin–orbit coupling, in PySCF, 3 runs (3 to 7 atoms): 273 to 1,263 s each on 4 vCPUs (AMD EPYC).", "CCSD(T) in a quadruple-zeta basis, in PySCF, 5 runs (2 to 6 atoms): 7 to 83 s each on 4 vCPUs (AMD EPYC, Intel Xeon).", "ωB97X-D3(BJ) relaxations of an anion, in PySCF (2 atoms): 14 s on 4 vCPUs (AMD EPYC).", "CCSD(T) in a quadruple-zeta basis, in PySCF, 6 runs (3 atoms): 57 to 170 s each on 8 vCPUs (AMD EPYC, Intel Xeon)."]}